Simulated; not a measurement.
{"material": "amorphous Nb₀.₉Hf₀.₁O₂.₁N₀.₂₃ on InAs", "family": "amorphous insulators on silicon, germanium and other cubic channels", "design": {"channel": "InAs", "host": "Nb", "guest": "Hf", "share": 0.1, "nitrogen": 0.1}, "what": "one cell of amorphous Nb₀.₉Hf₀.₁O₂.₁N₀.₂₃", "formula": "Hf3Nb27N7O63", "method": "Quenched from the melt with the learned potential PET-MAD, which also gave the vibrations, and relaxed with its cell in r²SCAN (our DFT code). The gap with vibrations is from one snapshot, so its difference from the gap at rest is noisy. A gap is at Γ. It passes over one filled level for every 20 anions, and up to as many empty ones that are spread over fewer than ten atoms. The number of empty levels that are passed over is 0 in r²SCAN, 0 in HSE06, and in dielectric-dependent PBE0 0 at rest and 1 in the snapshot. So those four gaps may not all end on the same level. With no empty level passed over in each, and the same filled ones, the gaps would be 3.12, 4.04, 4.65 and 4.24 eV. Our DFT code is version 0.2.0, and VASP is version 6.6.1, in our patched build r10. PET-MAD gives forces in two ways, as the gradient of its energy and by a quicker direct prediction, which needn't agree with it. This cell was quenched with the gradient, and the glasses in the method's own check against measurements with the direct forces. The optical permittivity is from r²SCAN in VASP.", "check_against_measurements": {"summary": "This method failed its check, against internal photoemission from one group on 12 channels and photoemission from seven groups on silicon. Between channels, a change in the insulator's conduction edge over the channel's valence edge was 0.68 eV off (root mean square), where 0.5 was allowed and predicting no change gives 0.70. A change of insulator was 0.69 eV off for electrons, against 0.64, and 0.87 for holes, against 0.92. Without silica, both were about twice as far off as predicting no change. Against internal photoemission, the conduction edges of insulators other than silica lay 0.5 eV too low on silicon, on average, and 0.5 eV too high on germanium. Barriers for holes were 0.7 eV too high on average, and Al₂O₃'s and HfO₂'s on silicon 0.9 to 2.3 eV too high. Nine of the alloy channels weren't compared, SiGe among them. The channel's gap, which the barrier for electrons subtracts, is unchecked, as are the density, the permittivity and the bonds.", "properties": {}}, "caveats": ["By our own rule, a cell is partly crystallised if its cations' strongest Bragg peak is over half a perfect crystal's. Glassy ones have 0.15 to 0.4 of it, and some lie between.", "The hybrid's gaps of these glasses can miss those of real films by about 2 eV either way. Silica's is 9.9 eV against a measured 8.9 (Afanas'ev and Stesmans, 2000)."], "quench_ps": 13.8, "partly_crystallised": false, "density_g_cm3": 4.279, "optical_permittivity_zz": 4.3, "gap_ev": {"r2scan": 3.122, "hse06": 4.041, "dielectric_dependent_pbe0": 4.652, "dielectric_dependent_pbe0_with_vibrations": 4.43}, "cations": {"Hf": {"anions_around": 6.333, "median_bond_angstrom": 2.11}, "Nb": {"anions_around": 5.296, "median_bond_angstrom": 1.952}}, "largest_force_left_ev_angstrom": 0.074, "structure_from_learned_potential": {"lattice_angstrom": [[11.803, 0.0, 0.0], [0.0, 11.803, 0.0], [0.0, 0.0, 11.803]], "sites_fractional": [["Hf", 0.5501, 0.2263, 0.1999], ["O", 0.6919, 0.1277, 0.2896], ["N", 0.0639, 0.4904, 0.3087], ["O", 0.7643, 0.9538, 0.7668], ["Nb", 0.785, 0.3962, 0.6504], ["Nb", 0.461, 0.6335, 0.9419], ["Nb", 0.1849, 0.9406, 0.2116], ["Nb", 0.5999, 0.7398, 0.2139], ["O", 0.2929, 0.125, 0.524], ["O", 0.5425, 0.0575, 0.1485], ["O", 0.118, 0.9482, 0.0411], ["Nb", 0.4391, 0.0661, 0.5393], ["O", 0.4926, 0.2497, 0.0235], ["O", 0.4872, 0.7937, 0.931], ["O", 0.8615, 0.0272, 0.1924], ["Nb", 0.131, 0.6032, 0.9372], ["Nb", 0.9639, 0.128, 0.2585], ["N", 0.8091, 0.489, 0.7827], ["Nb", 0.699, 0.9974, 0.1716], ["O", 0.4632, 0.1171, 0.341], ["O", 0.1851, 0.4803, 0.8522], ["O", 0.4563, 0.9215, 0.4582], ["O", 0.7043, 0.8379, 0.134], ["O", 0.8877, 0.2787, 0.688], ["O", 0.0977, 0.5558, 0.0788], ["Nb", 0.2882, 0.373, 0.7746], ["O", 0.3257, 0.9941, 0.1489], ["O", 0.8286, 0.4549, 0.3293], ["Nb", 0.6015, 0.3388, 0.9692], ["Nb", 0.7432, 0.0895, 0.8709], ["Hf", 0.469, 0.4009, 0.5798], ["O", 0.6997, 0.6058, 0.1763], ["O", 0.9381, 0.6727, 0.4094], ["O", 0.1094, 0.0879, 0.2223], ["Nb", 0.1507, 0.9115, 0.8968], ["Nb", 0.2385, 0.1108, 0.6855], ["O", 0.4352, 0.8011, 0.2263], ["Nb", 0.3323, 0.6788, 0.1603], ["O", 0.9819, 0.3304, 0.4675], ["N", 0.1025, 0.2102, 0.6067], ["Nb", 0.7651, 0.4627, 0.1874], ["O", 0.9876, 0.891, 0.8383], ["O", 0.5067, 0.5682, 0.5918], ["O", 0.51, 0.2233, 0.5412], ["O", 0.6809, 0.2445, 0.8611], ["O", 0.3055, 0.5592, 0.2572], ["Nb", 0.9441, 0.184, 0.5675], ["O", 0.5637, 0.0176, 0.8577], ["O", 0.2102, 0.78, 0.1751], ["N", 0.2547, 0.2243, 0.7987], ["O", 0.1509, 0.9985, 0.7489], ["O", 0.6492, 0.7662, 0.5896], ["Nb", 0.945, 0.8318, 0.4204], ["O", 0.3962, 0.4234, 0.4251], ["O", 0.4263, 0.6162, 0.7926], ["Nb", 0.429, 0.9758, 0.2746], ["Nb", 0.308, 0.3991, 0.2949], ["O", 0.9886, 0.8568, 0.5679], ["O", 0.0431, 0.8873, 0.3118], ["O", 0.8854, 0.1188, 0.8795], ["O", 0.5505, 0.4894, 0.9497], ["N", 0.6729, 0.3383, 0.117], ["O", 0.7201, 0.0478, 0.0226], ["O", 0.4974, 0.644, 0.1192], ["O", 0.0804, 0.5008, 0.5402], ["O", 0.5956, 0.9157, 0.2897], ["Nb", 0.9583, 0.513, 0.4307], ["O", 0.6578, 0.6684, 0.8148], ["Nb", 0.649, 0.194, 0.4391], ["Hf", 0.6292, 0.8712, 0.4595], ["O", 0.8365, 0.4985, 0.547], ["Nb", 0.5538, 0.6848, 0.6874], ["N", 0.3949, 0.0356, 0.6907], ["Nb", 0.1353, 0.3456, 0.5179], ["O", 0.1666, 0.7552, 0.8862], ["O", 0.6012, 0.3127, 0.3472], ["O", 0.6157, 0.7172, 0.364], ["Nb", 0.8241, 0.6336, 0.8228], ["O", 0.8922, 0.4682, 0.1001], ["O", 0.2754, 0.9456, 0.3406], ["Nb", 0.0488, 0.4211, 0.1736], ["O", 0.2769, 0.3896, 0.6152], ["O", 0.1924, 0.3621, 0.1637], ["O", 0.3082, 0.949, 0.9004], ["O", 0.7979, 0.8848, 0.4121], ["O", 0.9177, 0.0474, 0.6377], ["O", 0.6324, 0.3853, 0.6248], ["O", 0.6252, 0.0406, 0.5098], ["Nb", 0.9023, 0.8982, 0.7125], ["O", 0.7777, 0.2416, 0.5114], ["O", 0.8619, 0.734, 0.7072], ["Nb", 0.4513, 0.9233, 0.8286], ["O", 0.4423, 0.3778, 0.7577], ["O", 0.9727, 0.6271, 0.8991], ["N", 0.3103, 0.6269, 0.0052], ["O", 0.4102, 0.3212, 0.2147], ["O", 0.9608, 0.2763, 0.2069], ["O", 0.9468, 0.11, 0.4128], ["O", 0.2079, 0.3045, 0.3858], ["O", 0.4656, 0.8172, 0.704]]}, "structure_after_r2scan": {"lattice_angstrom": [[11.57, -0.301, -0.182], [-0.301, 11.322, -0.031], [-0.182, -0.031, 12.305]], "sites_fractional": [["Hf", 0.5385, 0.2089, 0.1912], ["O", 0.6936, 0.1222, 0.2909], ["N", 0.0547, 0.5037, 0.2718], ["O", 0.7734, 0.9671, 0.7776], ["Nb", 0.7937, 0.4232, 0.5971], ["Nb", 0.4502, 0.6267, 0.9586], ["Nb", 0.1778, 0.9363, 0.2128], ["Nb", 0.5845, 0.724, 0.2439], ["O", 0.3084, 0.1551, 0.5351], ["O", 0.5414, 0.0325, 0.1552], ["O", 0.1182, 0.9368, 0.0445], ["Nb", 0.444, 0.0728, 0.5462], ["O", 0.4809, 0.2225, 0.0267], ["O", 0.4767, 0.7848, 0.9221], ["O", 0.8628, 0.0138, 0.2179], ["Nb", 0.1217, 0.5919, 0.9128], ["Nb", 0.9797, 0.1167, 0.2776], ["N", 0.7675, 0.4954, 0.733], ["Nb", 0.7004, 0.9824, 0.1812], ["O", 0.4704, 0.1162, 0.3405], ["O", 0.1892, 0.4941, 0.8207], ["O", 0.4503, 0.9224, 0.4673], ["O", 0.6983, 0.8124, 0.1634], ["O", 0.895, 0.3112, 0.6665], ["O", 0.0708, 0.5093, 0.0331], ["Nb", 0.34, 0.414, 0.7631], ["O", 0.3257, 0.9886, 0.1624], ["O", 0.8401, 0.4497, 0.3509], ["Nb", 0.5942, 0.323, 0.9794], ["Nb", 0.7555, 0.0861, 0.8939], ["Hf", 0.4765, 0.412, 0.5498], ["O", 0.6619, 0.5754, 0.2275], ["O", 0.9795, 0.6893, 0.4088], ["O", 0.1182, 0.0916, 0.2082], ["Nb", 0.151, 0.919, 0.9037], ["Nb", 0.2527, 0.1412, 0.6998], ["O", 0.4205, 0.7825, 0.2468], ["Nb", 0.3131, 0.6653, 0.162], ["O", 0.0095, 0.3447, 0.4706], ["N", 0.1249, 0.2271, 0.6104], ["Nb", 0.737, 0.4363, 0.2338], ["O", 0.9919, 0.8994, 0.836], ["O", 0.4839, 0.587, 0.5952], ["O", 0.5265, 0.2347, 0.5263], ["O", 0.6846, 0.2363, 0.8808], ["O", 0.3007, 0.5358, 0.2504], ["Nb", 0.9625, 0.2065, 0.5702], ["O", 0.571, 0.0113, 0.868], ["O", 0.1907, 0.7641, 0.1796], ["N", 0.2953, 0.2582, 0.8028], ["O", 0.1625, 0.0291, 0.7708], ["O", 0.6272, 0.7896, 0.617], ["Nb", 0.9568, 0.8467, 0.4354], ["O", 0.3452, 0.3895, 0.4277], ["O", 0.4148, 0.5801, 0.8087], ["Nb", 0.4258, 0.9635, 0.2892], ["Nb", 0.2723, 0.3644, 0.2652], ["O", 0.0048, 0.8765, 0.5763], ["O", 0.0401, 0.9174, 0.3199], ["O", 0.899, 0.132, 0.9098], ["O", 0.5347, 0.4759, 0.9611], ["N", 0.6676, 0.3175, 0.1171], ["O", 0.7296, 0.0234, 0.0374], ["O", 0.4854, 0.6467, 0.119], ["O", 0.148, 0.5091, 0.483], ["O", 0.5941, 0.9049, 0.3066], ["Nb", 0.9982, 0.5174, 0.4172], ["O", 0.6542, 0.6776, 0.82], ["Nb", 0.6545, 0.1986, 0.4264], ["Hf", 0.6266, 0.8662, 0.473], ["O", 0.8943, 0.5356, 0.5457], ["Nb", 0.5324, 0.6912, 0.7028], ["N", 0.4073, 0.0446, 0.6927], ["Nb", 0.1851, 0.343, 0.4989], ["O", 0.1664, 0.7583, 0.8834], ["O", 0.6192, 0.3248, 0.3215], ["O", 0.5924, 0.7055, 0.3921], ["Nb", 0.8114, 0.6357, 0.7946], ["O", 0.8554, 0.4635, 0.1319], ["O", 0.2703, 0.9339, 0.3433], ["Nb", 0.014, 0.4143, 0.1543], ["O", 0.2928, 0.4173, 0.619], ["O", 0.1682, 0.3398, 0.1493], ["O", 0.315, 0.9653, 0.9129], ["O", 0.7992, 0.8705, 0.4365], ["O", 0.9189, 0.0666, 0.6431], ["O", 0.6465, 0.4367, 0.5274], ["O", 0.6303, 0.0487, 0.5073], ["Nb", 0.9062, 0.9149, 0.7115], ["O", 0.7876, 0.254, 0.4969], ["O", 0.8492, 0.7506, 0.6908], ["Nb", 0.4424, 0.9315, 0.83], ["O", 0.4865, 0.3803, 0.712], ["O", 0.9613, 0.6166, 0.8678], ["N", 0.2934, 0.6163, 0.0092], ["O", 0.3963, 0.2975, 0.2133], ["O", 0.9476, 0.2618, 0.2189], ["O", 0.9628, 0.1111, 0.4275], ["O", 0.1734, 0.2672, 0.3582], ["O", 0.4265, 0.8069, 0.7172]]}, "run_times": ["r²SCAN and HSE06 on the channel's crystal in our DFT code (8 atoms): 52 s on 16 vCPUs (AMD EPYC).", "melt and quench of the insulator on the channel with PET-MAD, 10 runs (256 atoms): 662 to 1,524 s each on 16 vCPUs (AMD EPYC, Intel Xeon).", "r²SCAN relaxation of the stack in our DFT code, 10 runs (256 atoms): 535 to 1,210 s each on 16 vCPUs (AMD EPYC, Intel Xeon).", "melt, quench and vibrations of the glass with PET-MAD, on its energy's gradient, 6 runs (100 atoms): 3,061 to 3,128 s each on 4 vCPUs (AMD EPYC).", "r²SCAN relaxation of the glass in our DFT code, 5 runs (100 atoms): 207 to 1,436 s each on 16 vCPUs (AMD EPYC, Intel Xeon).", "levels of the glass in our DFT code, once with HSE06 and twice with dielectric-dependent PBE0, 5 runs (100 atoms): 250 to 544 s each on 16 vCPUs (AMD EPYC, Intel Xeon).", "r²SCAN relaxation of the glass in our DFT code, with no result: 332 s on 16 vCPUs (Intel Xeon)."]}